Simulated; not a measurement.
{"formula": "HgNp(PO4)2", "space_group": "C2/m", "property": "magnetic ground state among collinear orders", "method": {"name": "r²SCAN+U (U = 1 eV on Np)", "program": "dft", "known_error": "Our tests don't give its error for the magnetic order of a compound of Np or Pu, and it can choose the wrong order, or give one to a crystal that really has none."}, "notes": ["The moments are spins alone, and a site's is that within a sphere whose radius is about 0.4 of its atom's shortest bond.", "The values with spin–orbit coupling rest on a further run, with no atom moved and the spins started along c. All the others leave it out. A small change in an actinide's spin doesn't show that the coupling matters little.", "The moments on neptunium are the spins alone, without the orbital moment, which opposes the spin and is usually as large or larger. The real moments on neptunium, and their order, may be quite different, or they may vanish."], "caution": "Some of these results are doubtful; see the notes after them.", "structure": {"cell": {"a": 8.768, "b": 5.644, "c": 7.724, "beta": 100.39}, "sites": [["Hg", "2a", 0, 0, 0], ["Np", "2c", 0, 0, 0.5], ["P", "4i", 0.327, 0, 0.2678], ["O", "4i", 0.2256, 0, 0.4102], ["O", "4i", 0.2314, 0, 0.0799], ["O", "8j", 0.0698, 0.2771, 0.7098]], "relaxed_in": "r²SCAN+U (U = 1 eV on Np)", "starting_structure": "a calculated one from the Alexandria database"}, "values": {"magnetic_order": "ferromagnetic", "kind_of_order_is_decided_in_this_method": false, "net_moment_μB_per_formula_unit": 3.0, "magnetisation_T": 0.19, "site_moments_μB": {"Np": 2.61}, "with_spin_orbit": {"sizes_of_spin_moments_μB": {"Np": 2.48}, "net_spin_moment_μB_per_formula_unit": 2.87}, "without_it_on_the_same_k_points": {"sizes_of_spin_moments_μB": {"Np": 2.61}, "net_spin_moment_μB_per_formula_unit": 3.0}, "list_of_orders": [{"order": "parallel spins", "energy_meV_per_magnetic_atom": 0}, {"order": "spins opposed in half of the Np–Np pairs at 5.21 Å and none at 7.72 Å", "energy_meV_per_magnetic_atom": 0.0}, {"order": "spins opposed in none of the Np–Np pairs at 5.21 Å and all at 7.72 Å", "energy_meV_per_magnetic_atom": 0.0}, {"order": "spins opposed in half of the Np–Np pairs at 5.21 Å and all at 7.72 Å", "energy_meV_per_magnetic_atom": 0.0}, {"order": "spins opposed in all of the Np–Np pairs at 5.21 Å and none at 7.72 Å", "energy_meV_per_magnetic_atom": 0.3}]}, "ground_state": {"method": "r²SCAN+U", "program": "dft", "energy_above_hull_meV_per_atom": 0}, "notes_on_the_results": {"notes": ["By their coarse meshes of k-points, the list's energies can be several meV off.", "The lowest orders that were compared lie within 1 meV per magnetic atom of each other, so in this method the crystal would order only below about 10 K, if at all, unless other pairs of spins couple more strongly.", "The magnetic order is undecided, since the lowest states are too close to rank with confidence. One of them has opposed spins and no net moment, and the values are for another.", "This is the lowest state found from seven collinear starts. The list's distances and energies, per Np, are from rougher runs with fewer k-points, on the structure relaxed from parallel spins. With the full k-points, and relaxed only where that promised a gain, the best other state lies within 0.1 meV per Np of it. The gap depends on the order: in r²SCAN+U and on the same k-points, another state, with opposed spins and no net moment, has a gap that is 0.23 eV wider. The list leaves out further states, from +0.4 up.", "The electrons with a U may settle in several states, and this is the lowest that a search found in this cell."]}}